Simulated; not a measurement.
{"formula": "FeInCr2O8", "space_group": "C2/m", "property": "Bader charges", "method": {"name": "r²SCAN+U (U = 2.5 eV on Fe and 1 eV on Cr), with Bader's analysis of the density", "program": "our DFT code", "known_error": "In our tests on over 100 crystals, our DFT code's and VASP's mean charges of an element differed by 0.01 e in the median, and by about 0.3 e at most, in perchlorates, where our DFT code's match a calculation with all the electrons."}, "notes": ["Sites are numbered by element in the order of the structure's list, and are given only where an element's atoms differ by 0.05 e or more.", "A Bader charge is not an oxidation state: in a salt it's usually smaller, and in an alloy it also counts how the atoms share the space.", "Our own script averages the atoms' charges, and gives any maximum of the density on a bond between two like atoms of a non-metal or metalloid to those atoms.", "The remaining notes are on the crystal's structure and ground state.", "In our tests on oxides, the gap in r²SCAN with a U missed measured ones by 0.5 eV on average, and was about as often too wide as too narrow.", "r²SCAN+U can choose the wrong magnetic order, or give one to a crystal that really has none."], "caution": "The crystal's structure or ground state is in some doubt; see the notes after the results.", "values": {"mean_charges_e": {"Fe": 1.91, "In": 2.05, "Cr": 2.13, "O": -1.03}, "charges_of_unlike_sites_e": {"O1": -0.94, "O2": -0.96, "O3": -1.11}, "mean_basin_volumes_Å3": {"Fe": 7.9, "In": 11.7, "Cr": 7.7, "O": 14.7}}, "structure": {"cell": {"a": 8.377, "b": 5.595, "c": 6.502, "beta": 90.92}, "sites": [["Fe", "2a", 0, 0, 0], ["In", "2c", 0, 0, 0.5], ["Cr", "4i", 0.358, 0, 0.2459], ["O", "4i", 0.2293, 0, 0.0508], ["O", "4i", 0.2519, 0, 0.4576], ["O", "8j", 0.0271, 0.2423, 0.7618]], "relaxed_in": "r²SCAN+U (U = 2.5 eV on Fe and 1 eV on Cr)", "starting_structure": "a calculated one from the Open Quantum Materials Database"}, "ground_state": {"method": "r²SCAN+U", "program": "our DFT code", "energy_above_hull_meV_per_atom": 88, "magnetic_order": "ferrimagnetic", "kind_of_order_is_decided_in_this_method": false}, "notes_on_the_results": {"notes": ["The remaining notes are on the crystal's structure and ground state.", "The magnetic order is undecided, since the lowest states are too close to rank with confidence.", "In its magnetic order, a distortion shifts atoms by up to 0.01 Å, which is averaged out in the structure that is given."]}, "run_times": {"this_property": ["Our DFT code, r²SCAN+U single point with Bader charges (12 atoms, 576 k-points, spin-polarised): 83 s on 16 vCPUs (AMD EPYC)."]}}